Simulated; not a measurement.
{"formula": "Ho5Si3B", "space_group": "P6_3/mcm", "property": "orbital make-up of the electronic states", "method": {"name": "r²SCAN, with Löwdin's projections of the states", "program": "our DFT code", "known_error": "In our tests on 61 crystals, our DFT code and VASP agreed within 0.05 eV on a centre and 1 point on a share nine times in ten, but another choice of orbitals often changes a share by 10 to 60% of itself, and typically moves a centre by 0.1 eV, or by 0.3 for an early metal's d and 0.7 for a metal's p."}, "notes": ["Our DFT code projects the states on free atoms' orbitals, made orthogonal by Löwdin's method, and our own script averages over energy, so counts and shares are approximate.", "A shell's centre is the mean energy of the middle 80% of its filled states, over all its element's atoms, and its marks are the means around their 10% and 90% points. Its count includes its share of the bonds, so a formally empty shell has one too.", "Energies are from the Fermi level, and states are counted down to −17 eV. A shell may have gaps between its marks, so its centre is a mean and needn't be a level. Weight in a distant band can pull a mark far out, and the centre too.", "Densities of states are of both spins, and are converged to about 5%, except beside narrow peaks and in dips. Those at the Fermi level are averaged over about 0.1 eV, so beside a steep edge they take in its tail.", "The rest of the states lies in shells that aren't named, such as most elements' outer s, or in no orbital, as between the atoms. Most metals' empty p shells aren't projected on, so their neighbours' counts and shares take in part of that weight.", "The d shell of Ho is wide enough to take in part of the neighbours' states, so its weight in the filled states and at the Fermi level can be too high.", "The remaining notes are on the crystal's structure and ground state.", "Ho is calculated as trivalent, with its 4f electrons held in the core, so their moment and levels are left out. Its PAW file is pslibrary's, regenerated with an added f projector that was set by agreement with VASP."], "structure": {"cell": {"a": 8.474, "c": 6.312}, "sites": [["Ho", "4d", "1/3", "2/3", 0], ["Ho", "6g", 0.2388, 0, 0.25], ["Si", "6g", 0.5999, 0, 0.25], ["B", "2b", 0, 0, 0]], "relaxed_in": "r²SCAN", "starting_structure": "a calculated one from the Materials Project"}, "values": {"filled_shells": {"Ho 5d": {"electrons_per_atom": 2.1, "centre_eV": -2.18, "lower_mark_eV": -6.6, "upper_mark_eV": -0.3}, "Si 3p": {"electrons_per_atom": 3.1, "centre_eV": -1.94, "lower_mark_eV": -3.5, "upper_mark_eV": -0.7}, "B 2p": {"electrons_per_atom": 2.3, "centre_eV": -1.34, "lower_mark_eV": -3.3, "upper_mark_eV": -0.2}}, "states_at_the_fermi_level_per_eV_per_atom": 0.73, "mean_states_per_eV_per_atom_in_ranges_from_the_fermi_level": {"−1.5 to 0 eV": 0.71, "−0.3 to 0 eV": 0.7, "0 to 0.3 eV": 0.63, "0 to 1.5 eV": 0.55}, "shares_at_the_fermi_level_percent": {"Ho 5d": 61, "Si 3p": 18, "B 2p": 16, "the rest": 4}, "states_at_the_fermi_level_per_eV_per_atom_of_its_element": {"Ho 5d": 0.8, "Si 3p": 0.4, "B 2p": 1.06}}, "ground_state": {"method": "r²SCAN", "program": "our DFT code", "energy_above_hull_meV_per_atom": 160, "magnetic_order_without_4f_moments": "none"}, "notes_on_the_results": {"notes": ["Within 1.5 eV of the Fermi level the density of states, per eV and atom and averaged over about 0.1 eV, is highest (1.18) at −1.15 eV. It stays above half of that from −2.28 to −0.93 eV, which reaches beyond those 1.5 eV. Within 1.5 eV of the Fermi level it is lowest (0.33) at −0.80 eV."]}, "run_times": {"this_property": ["Our DFT code, r²SCAN single point with density of states (18 atoms, 150 k-points, 891-point k-mesh for the density of states): 34 s on 16 vCPUs (AMD EPYC)."]}}